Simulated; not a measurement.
{"property": "capture of carriers at a defect's level", "host": "Hf₀.₅Zr₀.₅O₂ in hafnia's polar orthorhombic form, with Hf and Zr in alternate (001) planes", "formula": "HfZrO4", "space_group": "Pc", "defect": "La on a site of Hf next to La on a site of Hf", "symbol": "La_Hf–La_Hf", "level": "(+1/0)", "series": ["Capture at the levels of La_Hf–La_Hf in Hf₀.₅Zr₀.₅O₂ in hafnia's polar orthorhombic form, with Hf and Zr in alternate (001) planes", "Capture at the (+1/0) level of La_Hf in Hf₀.₅Zr₀.₅O₂ in hafnia's polar orthorhombic form, with Hf and Zr in alternate (001) planes, alone and with a neighbouring defect"], "method": "Every value is calculated by DFT, and not measured, in our plane-wave PAW DFT code. Each is under its method's name: the screened hybrid HSE06; DD-r²SCAN, which is r²SCAN with a share of 1/ε∞ = 0.205 of unscreened exact exchange; the middle-range hybrid HISS; or plain r²SCAN, whose gap is too narrow. The cell has 144 sites, on r²SCAN's lattice, with one mean-value k-point and smooth cutoffs centred on 510 eV (HSE06 and HISS) and 540 eV (DD-r²SCAN and r²SCAN). Each charge's start came from a search of many sites, shapes and spins in r²SCAN and HSE06, on an earlier build. HSE06 relaxed those starts. To find two states that a downhill path joins, one charge's structure is then given the other charge and relaxed. Each method relaxed both states at those spins, and followed each along the line through the minima, with closed shells kept unpolarised. Lower electronic states were searched for at both minima's structures, and not at the other points. The points take a looser SCF tolerance than the default, which moved a test's energy by under 0.2 meV. Where the carrier leaves its orbital on the defect, the difference of the two curves is extended as a straight line. Levels have Kumagai and Oba's correction (Phys. Rev. B 89, 195205), and count from that method's own band edges. The ions beyond the cell are added, as a second vibration that a point charge displaces, to the relaxation energies, Huang–Rhys factors, light, barriers and cross-sections. Cross-sections follow Alkauskas, Yan and Van de Walle (Phys. Rev. B 90, 075202), on each method's anharmonic curves. All take HSE06's electron–phonon coupling with the bands within 26 meV of the edge, uncorrected for the cell's charge, and a point charge's Sommerfeld factor at HSE06's harmonic mean mass. That analysis is by our own code. There is no spin–orbit coupling, dispersion term, vibrational entropy or narrowing of the gap by vibrations.", "lab_check": {"result": "This kind missed most of the marks that were set before it was compared with measurements. Only its levels passed. The figures are HSE06's, mostly for Si, Ge and GaN, and no gate oxide or silicon nitride was checked.", "levels": "Passed in HSE06 and DD-r²SCAN, and missed in the other two. 55 of 57 were found, and missed by 0.13 eV on average (10% of the gap), and by up to 0.67. DD-r²SCAN's missed by 0.13, HISS's by 0.18 and r²SCAN's by 0.28. Differences within a host missed by 0.14 eV, which is 90% of their mean size, though those over 0.2 eV had the right sign in 93% of pairs. The only three in oxides (Ga₂O₃ and ZnO) were all about 0.4 eV too shallow (34 to 71% of their depth). HSE06's gaps of GaN and AlN are 8% too narrow, and the other hybrids' 5 to 16% too wide. Oxides' gaps may be further off.", "relaxation_energies": "Missed. 20 were too large by 0.17 eV on average (53% of the measured mean), as an offset and not a factor, and the other hybrids' were larger still. In GaN about 0.07 eV of that comes from how the measured ones are defined. Changes within a host were good to 28%, and those over 0.1 eV had the right sign in 96% of pairs. Ten phonon energies were 37% too low, largely as they leave out the ions beyond the cell.", "light": "Missed. All 16 energies were too low, by 0.45 eV on average (17%; DD-r²SCAN's missed by 12% and HISS's by 11%) and by up to 1.3 in ZnO, though changes over 0.2 eV within a host all had the right sign. Ten widths in GaN were within 11% on average, but their order was unreliable.", "cross_sections": "Missed badly. 30 of 44 got a value. The 16 that release under three times their relaxation energy were off by a median factor of 10, and by up to 10⁵. The other 14 were off by a median factor of about 6,000, and by up to 10¹⁰ or more, nearly all too low, as were all 7 at attractive centres.", "barriers": "Missed. The cross-sections' own had a value for only 11, which missed by 0.02 eV on average, or as much as their size. Of the 16 classical barriers on the curves, 8 were under 0.1 eV, and the rest were 0.12 to 2.3 eV. So a high barrier or a small cross-section here doesn't show that the real capture is slow."}, "known_error": "A random sample, of 69 levels of 25 defects, was repeated in HSE06 in a cell about twice as large, at one k-point. In gaps over 2 eV the levels moved by 0.3% of the gap on average, the relaxation energies by 1.5% of their mean and the barriers by 5% of theirs. In narrower gaps those were 1.3%, 7% and 27%, the last mostly in a few cases. Cross-sections typically moved under twofold, but at worst by over 10⁵ (in Ge). By the later, fuller set of those repeats, about one in nine distances between the minima, and one in seven Huang–Rhys factors, moved by 10% or more. Searching 26 crossings in all coordinates changed their barriers by about 20% of their mean, and lowered 5 by over 0.1 eV. In a small cell, VASP's HSE06 repeated 172 sums of the two relaxation energies to 0.3% of their mean in the wider gaps, and to 0.5% in the narrower. In one more it ended in another electronic state, and was 55% higher. A barrier that rests on an extended curve is rough. Searching 61 defects again, with three times the random moves, found a lower state at 7 of their 183 stable charges (4%).", "definitions": "Q is the mass-weighted distance along the straight line from the higher charge's minimum (x = 0) to the lower's (x = 1). A charge's relaxation energy is its energy at the other's structure above its own minimum. Its phonon energy is from the cell's curvature along Q about that minimum, and its Huang–Rhys factor counts the phonons in its relaxation. A barrier on the curves is the least classical energy at which the two states meet, with the carrier at its band's edge. Tunnelling or a crossing off the line can make a real activation energy far lower, and a repulsive centre's field adds to it. Marcus's is (released − λ)²/4λ, for the mean relaxation energy λ, where the two are within twofold. A capture is inverted if it releases more than the final charge's relaxation energy. Light's energies are vertical ones, between the level and that band's edge. They're given where they lie in the gap and both charges keep the carrier on the defect, and don't show that it glows. A width is at half height, for a Gaussian. It takes one vibration along the line for all those in the cell, and so is narrower than they would give wherever soft and stiff ones both take part. A cross-section is for direct capture by many phonons alone, into one final structure, and is the coefficient over √(3kT/m), with the density-of-states mass. It leaves out capture through excited or hydrogen-like states, other vibrations, Auger capture and light, so a real one can be far larger. The carrier is taken to be in its band, though many oxides trap holes by themselves. A host's atom between the sites, with an empty site beside it, has sometimes just swung aside by about 1 Å, with its bonds whole. A small v is a vacancy.", "notes_with_values_in_HSE06_unless_they_name_another_method": ["In this host HSE06 traps a hole with no defect, about 0.35 eV from its band's edge. So a defect binds one only by as much as its level is deeper than that.", "Some of these results are doubtful; see the notes after them."], "band_gap_eV": {"HSE06": 5.62, "DD-r²SCAN": 6.33, "HISS": 6.49, "r²SCAN": 4.47}, "level_above_valence_band_eV": {"HSE06": 0.65, "DD-r²SCAN": 1.0, "HISS": 1.07, "r²SCAN": 0.06}, "distance_between_the_minima_u½Å": {"HSE06": 3.16, "DD-r²SCAN": 3.14, "HISS": 3.2, "r²SCAN": 2.62}, "longest_move_of_an_atom_Å": {"HSE06": 0.21, "DD-r²SCAN": 0.21, "HISS": 0.23, "r²SCAN": 0.16}, "part_of_each_relaxation_energy_from_ions_beyond_the_cell_eV": 0.29, "states": [{"charge": 1, "net_spin_μB": 1, "structure_in_HSE06": "One O lies between the sites, with 1 O at 1.45 Å, 1 Hf at 2.08 Å and 1 Zr at 2.20 Å. One La lies 0.33 Å from a 7-fold site of Hf, with 7 O at 2.23 to 2.74 Å. One La lies on a 7-fold site of Hf, with 8 O at 2.33 to 2.98 Å. A 4-fold site of O is empty, 1.10 Å from the O, 2.43 Å from the La and 4.34 Å from the La.", "relaxation_is_a_rough_one_from_an_extended_curve_in": "r²SCAN", "relaxation_energy_eV": {"HSE06": 0.93, "DD-r²SCAN": 1.02, "HISS": 1.25, "r²SCAN": 0.65}, "phonon_energy_meV": {"HSE06": 28, "DD-r²SCAN": 30, "HISS": 31, "r²SCAN": 21}, "Huang_Rhys_factor": {"HSE06": 26.0, "DD-r²SCAN": 28.0, "HISS": 34.0, "r²SCAN": 21.0}}, {"charge": 0, "net_spin_μB": 0, "structure_in_HSE06": "One O lies between the sites, with 1 O at 1.45 Å, 1 Hf at 2.08 Å and 1 Zr at 2.21 Å. One La lies on a 7-fold site of Hf, with 8 O at 2.21 to 3.23 Å. One La lies on a 7-fold site of Hf, with 8 O at 2.33 to 2.96 Å. A 4-fold site of O is empty, 1.09 Å from the O, 2.35 Å from the La and 4.32 Å from the La.", "relaxation_energy_eV": {"HSE06": 1.52, "DD-r²SCAN": 1.56, "HISS": 1.7, "r²SCAN": 1.01}, "phonon_energy_meV": {"HSE06": 31, "DD-r²SCAN": 32, "HISS": 33, "r²SCAN": 29}, "Huang_Rhys_factor": {"HSE06": 43.0, "DD-r²SCAN": 43.0, "HISS": 46.0, "r²SCAN": 28.0}}], "electron_capture": {"reaction": "La_Hf–La_Hf(+1) + e⁻ → La_Hf–La_Hf(0)", "centre": "attractive", "energy_released_eV": {"HSE06": 4.97, "DD-r²SCAN": 5.33, "HISS": 5.43, "r²SCAN": 4.41}, "barrier_rests_on_an_extended_curve_in": "DD-r²SCAN", "Marcus's_barrier_eV": {"HSE06": "over 2.5", "DD-r²SCAN": "over 2.5", "HISS": "over 2.5", "r²SCAN": "over 2.5"}, "emitted_light_eV": {"HSE06": 3.45, "DD-r²SCAN": 3.76, "HISS": 3.73, "r²SCAN": 3.4}, "its_width_at_0_K_eV": {"HSE06": 0.63, "DD-r²SCAN": 0.64, "HISS": 0.66, "r²SCAN": 0.55}, "doubts_on_the_cross_section": "In HSE06 the capture releases over three times its relaxation energy, where one vibration gives far too little, and other routes usually take over. An attractive centre often captures much faster through its hydrogen-like states.", "direct_multiphonon_cross_section_at_300_K_cm²": {"HSE06": "under 1e-24", "DD-r²SCAN": "under 1e-24", "HISS": "under 1e-24", "r²SCAN": "under 1e-24"}, "in_HSE06": {"coupling_eV_per_u½Å": 0.013, "coupling_taken_at": "La_Hf–La_Hf(+1)", "Sommerfeld_factor_at_300_K": 9.2}}, "hole_capture": {"reaction": "La_Hf–La_Hf(0) + h⁺ → La_Hf–La_Hf(+1)", "centre": "neutral", "energy_released_eV": {"HSE06": 0.65, "DD-r²SCAN": 1.0, "HISS": 1.07, "r²SCAN": 0.06}, "barrier_rests_on_an_extended_curve_in": "HSE06, DD-r²SCAN and r²SCAN", "barrier_on_the_curves_eV": {"HSE06": 0.04, "DD-r²SCAN": 0.0, "HISS": 0.01}, "Marcus's_barrier_eV": {"HSE06": 0.07, "DD-r²SCAN": 0.02, "HISS": 0.03, "r²SCAN": 0.18}, "absorbed_light_that_frees_the_carrier_eV": {"HSE06": 2.17, "DD-r²SCAN": 2.57, "HISS": 2.77, "r²SCAN": 1.07}, "doubts_on_the_cross_section": "A value over 1.7e-14 cm² passes what s-wave scattering allows at 300 K, so it only shows that the capture is very fast.", "direct_multiphonon_cross_section_at_300_K_cm²": {"HSE06": 6.1e-15, "DD-r²SCAN": 2.4e-14, "HISS": 2e-14, "r²SCAN": 8.8e-17}, "its_range_among_the_hybrids_in_decades": 0.6, "in_HSE06": {"coupling_eV_per_u½Å": 0.028, "coupling_taken_at": "La_Hf–La_Hf(+1)", "Sommerfeld_factor_at_300_K": 1.0, "coefficient_at_300_K_cm³_per_s": 4.5e-08, "cross_section_cm²": {"150 K": 6.6e-15, "450 K": 5.8e-15}, "its_activation_energy_near_300_K_eV": 0.0}}, "agreement_between_methods": {"the_level_lies": {"in the gap's lower half": "HSE06, DD-r²SCAN, HISS and r²SCAN"}, "the_lower_barrier_on_the_curves_is": {"the hole's": "HSE06, DD-r²SCAN, HISS and r²SCAN"}, "the_electron's_capture_is": {"inverted": "HSE06, DD-r²SCAN, HISS and r²SCAN"}, "the_hole's_capture_is": {"not inverted": "HSE06, DD-r²SCAN, HISS and r²SCAN"}, "range_of_λ_among_the_hybrids_as_percent_of_its_mean": 19}, "atoms_in_HSE06": {"orbital_that_takes_the_carrier": "By Löwdin's projections at x = 0.5 and one k-point, which can make like atoms differ, it has 41% on O5 (mostly p), 29% on O13 (mostly p) and 6% on La1 (mostly p), and 11% on the half of the atoms that is furthest from the defect.", "bonds_and_near_distances_that_change_most_Å_from_+1_to_0": ["O5–O13 2.08 → 2.41", "O13–Zr3 2.183 → 2.054", "O11–La1 3.389 → 3.492", "O1–La1 3.335 → 3.231", "O12–Zr2 2.166 → 2.261", "Zr2–O5 2.111 → 2.023", "O5–La1 2.288 → 2.209"], "columns": "atom | place at x = 0, in Å from the defect's middle | move to x = 1, in Å | moments at x = 0 and 1, in μB | Bader charges likewise", "nearest_atoms": ["O1 | 0.16 -2.15 -0.68 | -0.01 0.01 0.01 | 0.00 0.00 | -0.73 -0.74", "La1 | -1.42 0.43 0.72 | 0.04 -0.07 -0.01 | 0.05 0.00 | 2.18 2.17", "La2 | 1.36 2.80 0.61 | -0.02 -0.01 0.01 | 0.00 0.00 | 2.20 2.19", "O2 | 0.47 -3.50 -0.24 | -0.01 0.01 0.01 | 0.00 0.00 | -0.76 -0.76", "O3 | 0.62 0.70 -0.23 | 0.05 -0.02 0.01 | 0.00 0.00 | -1.35 -1.35", "Hf1 | 1.64 -1.92 0.76 | 0.01 0.00 -0.01 | 0.00 0.00 | 2.75 2.75", "Zr1 | -1.60 -2.19 -2.00 | -0.01 0.00 0.00 | 0.00 0.00 | 2.72 2.71", "O4 | -2.68 -0.89 2.01 | -0.01 -0.02 0.02 | 0.01 0.00 | -1.36 -1.37", "O5 | -2.05 2.44 -0.17 | -0.02 -0.21 -0.06 | 0.48 0.00 | -1.05 -1.36", "O6 | -0.46 1.47 2.57 | 0.01 -0.01 -0.01 | 0.00 0.00 | -1.36 -1.36", "O7 | -0.03 4.10 1.96 | -0.01 0.01 0.00 | 0.00 0.00 | -1.37 -1.37", "O8 | 3.35 1.88 -0.25 | 0.00 0.01 0.01 | 0.00 0.00 | -1.36 -1.36", "O9 | 2.12 1.92 2.68 | 0.00 -0.01 0.00 | 0.00 0.00 | -1.34 -1.34", "O10 | -2.82 -0.85 -0.73 | -0.03 -0.03 0.00 | 0.00 0.00 | -1.39 -1.39", "O11 | -4.59 1.28 -0.11 | -0.05 0.02 -0.01 | 0.00 0.00 | -1.39 -1.39", "Hf2 | -3.92 3.03 0.68 | 0.12 0.03 -0.10 | 0.00 0.00 | 2.78 2.78", "Zr2 | -1.47 3.05 -2.10 | -0.07 -0.01 0.10 | 0.00 0.00 | 2.71 2.71", "O12 | 0.10 3.99 -3.26 | 0.00 0.00 0.02 | 0.00 0.00 | -1.38 -1.39", "O13 | -2.79 4.34 -0.60 | -0.02 0.15 -0.05 | 0.38 0.00 | -1.14 -1.37", "Zr3 | -4.17 5.38 -1.94 | 0.02 0.00 0.01 | 0.02 0.00 | 2.73 2.73"]}, "curves_in_HSE06": {"columns": "x | Q in u½Å | the cell's energy in eV above its own minimum, of La_Hf–La_Hf(+1) | of La_Hf–La_Hf(0). Brackets mark a point that the curve leaves out, as one charge's electrons are changing their state there or before it, and a dash one that wasn't obtained.", "points": ["-1.45 | -4.58 | 2.616 | (7.680)", "-1.10 | -3.46 | 1.421 | 5.737", "-0.75 | -2.36 | 0.622 | 3.925", "-0.40 | -1.26 | 0.166 | 2.459", "0.00 | 0.00 | 0.000 | 1.231", "0.25 | 0.79 | 0.057 | 0.683", "0.50 | 1.58 | 0.212 | 0.300", "0.75 | 2.37 | 0.430 | 0.074", "1.00 | 3.16 | (0.640) | 0.000", "1.34 | 4.24 | (0.850) | 0.137", "1.72 | 5.43 | – | 0.598", "2.10 | 6.64 | – | 1.400", "2.50 | 7.91 | – | 2.601"]}, "host_crystal": {"primitive_cell_Å": ["0.0000 5.0511 0.0000", "-0.0077 0.0000 5.0781", "5.2654 0.0000 -0.0080"], "supercell_matrix": [[-2, 1, -1], [1, -2, -1], [-1, -2, 1]], "nearest_image_Å": 12.5, "means_over_directions_in_r²SCAN": {"optical_permittivity": 4.88, "static_permittivity": 23.6, "mean_longitudinal_optical_phonon_meV": 83}, "masses_of_one_band_and_valley_in_HSE06": {"electron": {"density_of_states": 1.8, "harmonic_mean": 1.8}, "hole": {"density_of_states": 2.5, "harmonic_mean": 1.7}}}, "notes_on_the_results": {"notes_with_values_in_HSE06_unless_they_name_another_method": ["In HSE06 and DD-r²SCAN the carrier changes its orbital on the defect between the minima. The curves keep to one orbital, so barriers beyond that change are less sure.", "With no defect, this host traps two holes in HSE06 as an O–O bond, and this level is little deeper than that, if at all. "]}, "run_times": ["HSE06 relaxation and search for lower electronic states in our DFT code, 3 runs (144 atoms): 29 to 41 s each on one H100.", "HSE06 in our DFT code: both charges' relaxations, the points of both curves, and the searches for lower electronic states (144 atoms): 230 s on one H100.", "HSE06 relaxation of the perfect supercell, and band edges in the primitive cell, in our DFT code (144 atoms): 24 s on one H200.", "HSE06 electron–phonon couplings with the band edges in our DFT code (144 atoms): 148 s on one H100.", "DD-r²SCAN in our DFT code: both charges' relaxations, the points of both curves, and the searches for lower electronic states (144 atoms): 240 s on one H100.", "DD-r²SCAN relaxation of the perfect supercell, and band edges in the primitive cell, in our DFT code (144 atoms): 24 s on one H200.", "HISS in our DFT code: both charges' relaxations, the points of both curves, and the searches for lower electronic states (144 atoms): 289 s on one H100.", "HISS relaxation of the perfect supercell, and band edges in the primitive cell, in our DFT code (144 atoms): 34 s on one H200.", "r²SCAN in our DFT code: both charges' relaxations, the points of both curves, and the searches for lower electronic states (144 atoms): 1,001 s on 32 vCPUs (AMD EPYC 9755).", "r²SCAN relaxation of the perfect supercell, and band edges in the primitive cell, in our DFT code (144 atoms): 17 s on 32 vCPUs (AMD EPYC)."]}